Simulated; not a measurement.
{"material": "amorphous B₆₀H₃₃C₇ at 1.481 g/cm³", "nominal_atomic_percent": {"B": 60.0, "C": 7.0, "H": 33.0}, "how_its_cells_were_made": "Learned potentials (NEPs) cooled 6 melts of about 130 atoms (starting temperature 2200 to 2400 K) at 4.7 to 21 K/ps, at the stated density. Of several coolings of each, the amorphous one of lowest energy was annealed by the learned potential PET-MAD. The amorphous ones were 6 from NEP89. VASP, in r²SCAN+rVV10 without spin, then relaxed each glass's atoms at 0 K. Springs hindered gas molecules from forming while it was hot. The density is an input. So fast a quench leaves far more dangling bonds than a real film has, and the composition may really crystallise or unmix.", "caution": "Some of these results are doubtful; see the notes after them.", "remarks": ["Some of these results are doubtful; see the notes after them."], "cell": "Number 2 of 3. One cell's values scatter about the glass's.", "atoms_in_the_cell": {"B": 77, "C": 9, "H": 43}, "structure": {"method": "A learned potential's quench, last relaxed in r²SCAN+rVV10 by our DFT code.", "cubic_cell_side_angstrom": 10.332, "positions_angstrom": {"B": [[4.59, 5.78, 1.3], [8.88, 6.12, 3.6], [9.65, 0.97, 4.99], [5.59, 8.31, 10.27], [0.71, 5.79, 5.43], [6.72, 4.07, 3.21], [5.58, 9.32, 2.45], [4.2, 4.15, 1.0], [7.37, 6.64, 8.73], [5.99, 5.63, 9.19], [9.91, 0.67, 6.73], [5.87, 3.25, 1.82], [6.8, 7.99, 7.69], [7.77, 7.01, 2.64], [8.43, 1.43, 6.23], [5.69, 0.9, 6.11], [9.55, 9.25, 7.01], [2.97, 2.45, 3.0], [7.69, 9.1, 4.81], [5.61, 8.91, 8.63], [3.75, 9.5, 6.19], [9.16, 2.04, 3.69], [6.18, 5.4, 2.21], [3.42, 2.43, 6.01], [8.33, 0.14, 7.39], [9.56, 6.75, 5.11], [0.2, 4.12, 5.78], [6.67, 6.87, 0.03], [5.6, 3.28, 4.24], [0.96, 4.57, 4.15], [9.56, 5.46, 6.34], [3.47, 6.16, 5.48], [4.69, 10.32, 4.94], [8.34, 4.35, 3.84], [6.29, 2.59, 5.77], [9.87, 3.49, 4.32], [5.06, 7.93, 3.38], [4.75, 2.15, 3.11], [0.3, 6.2, 3.77], [6.85, 8.31, 3.34], [9.91, 4.77, 3.02], [4.87, 7.69, 7.61], [5.65, 5.15, 4.01], [7.22, 0.12, 6.05], [4.7, 6.31, 2.88], [9.22, 8.4, 5.46], [4.91, 6.69, 10.23], [4.51, 8.52, 4.92], [7.12, 8.26, 9.4], [3.61, 7.82, 6.28], [4.1, 9.43, 3.42], [6.1, 7.79, 4.81], [4.92, 4.84, 10.07], [4.91, 5.21, 5.73], [5.24, 0.47, 3.38], [4.44, 6.27, 8.59], [8.15, 5.63, 5.22], [2.52, 4.14, 3.51], [2.64, 3.64, 1.8], [4.89, 2.15, 6.97], [8.02, 0.62, 4.56], [6.37, 1.12, 4.54], [6.47, 6.09, 5.42], [6.95, 10.17, 3.18], [3.44, 5.11, 2.34], [9.33, 9.66, 4.2], [6.03, 6.34, 7.58], [8.71, 4.0, 5.64], [4.77, 3.53, 5.88], [5.07, 6.92, 6.06], [7.82, 8.89, 6.6], [4.2, 7.93, 9.2], [3.82, 5.24, 4.06], [3.98, 0.79, 6.26], [3.84, 3.12, 4.35], [4.07, 2.54, 1.56], [0.1, 9.76, 5.55]], "C": [[8.03, 3.09, 0.16], [0.69, 7.01, 0.07], [0.64, 0.78, 0.01], [2.67, 9.43, 2.76], [2.18, 6.69, 6.25], [5.39, 9.5, 0.92], [7.28, 6.23, 1.37], [6.73, 2.51, 0.7], [7.78, 2.87, 6.33]], "H": [[0.63, 0.88, 1.1], [1.86, 9.71, 3.44], [0.72, 3.43, 6.59], [10.11, 8.67, 7.89], [5.47, 10.08, 8.48], [8.51, 2.36, 9.83], [6.08, 2.27, 10.19], [8.91, 1.87, 2.56], [2.19, 1.57, 3.14], [7.68, 3.1, 7.4], [2.44, 8.43, 2.39], [0.4, 1.25, 7.36], [7.86, 3.99, 9.9], [7.96, 0.4, 8.49], [5.04, 2.3, 8.14], [8.01, 8.96, 9.74], [3.13, 8.43, 9.33], [10.06, 4.52, 1.87], [9.57, 5.67, 7.5], [10.1, 0.21, 10.03], [0.98, 6.96, 3.15], [1.26, 9.57, 5.4], [1.72, 3.63, 1.04], [0.81, 8.08, 0.21], [0.61, 1.77, 9.89], [4.38, 9.88, 0.77], [3.56, 5.54, 8.28], [8.06, 5.51, 1.11], [4.01, 1.71, 0.72], [2.02, 6.51, 7.31], [2.35, 2.72, 6.41], [9.62, 9.49, 3.06], [1.59, 7.56, 5.91], [1.54, 0.27, 10.02], [6.04, 10.3, 0.56], [6.96, 1.54, 1.15], [2.62, 10.12, 1.91], [1.57, 6.49, 0.47], [0.59, 6.8, 9.34], [8.74, 3.34, 0.94], [10.13, 6.66, 0.59], [7.65, 0.22, 2.3], [8.43, 6.16, 8.63]]}}, "density": {"method": "It's an input.", "g_per_cm3": 1.48}, "pressure": {"method": "The static pressure at that density, in r²SCAN+rVV10 by our DFT code.", "known_error": "It was within 1.5 GPa of VASP's in 19 films. It depends on the quench, and isn't a prediction of a deposited film's stress.", "gpa": -1.7}, "thermal_conductivity": {"method": "Calculated by the harmonic theory of Allen and Feldman, in r²SCAN+rVV10 without spin, by our plane-wave PAW DFT code. That relaxed the cell's atoms again at its volume, to 0.003 eV/Å, and found its force constants by perturbation theory, at 500 eV and the k-point (¼, ¼, ¼). They were interpolated to 4×4×4 wavevectors. The long-ranged forces of the Born charges are left out in this cell, and the levels there are smeared by 0.05 eV. A mode's diffusivity sums its couplings to the others by the heat flux, and we gave that sum's delta function a Gaussian's standard deviation of 2 meV, which is four spacings of the lower half of the modes. The modes have Bose–Einstein statistics, and the structure is frozen at every temperature. Anharmonicity, the long free paths of sound waves, any electrons' heat and a film's interfaces are left out.", "known_error": "It failed its check, and can read far too low. For 17 films of silicon nitride, silicon and carbon at room temperature, it gave a median 0.7 of the measured value, and 0.4 to 1.0 for eight in ten. It told them apart no better than one constant does. Hydrogenated silicon came out at a third of the measured value, and a bulk diamond-like carbon at under a tenth. Three carbon films read 0.8 to 1.5 at room temperature, and 0.4 to 0.9 at 100 K.", "cautions": ["Some of these results are doubtful; see the notes after them."], "at_300_k_w_per_m_k": 0.579, "along_x_y_and_z_at_300_k_w_per_m_k": [0.44, 0.76, 0.537], "by_temperature_w_per_m_k": {"100 K": 0.23, "150 K": 0.338, "200 K": 0.433, "250 K": 0.514, "300 K": 0.579, "400 K": 0.672, "500 K": 0.73, "600 K": 0.767}, "notes_on_the_results": {"cautions": ["In this cell, halving or doubling the Gaussian changes the value at 100 K by 16%.", "Its response to a field was very uneven, or off by over 10% by the program's estimate, so it was run again without the field."]}}, "notes_on_the_results": {"caution": ["Some or all of this glass's cells have partly unmixed, into domains about as wide as a cell. So the values can depend on the cell's size, and needn't be a uniform glass's."], "remarks": ["At this density 3 of the 6 melts ended with a large hole, or with no network that runs through the cell in all three directions, and are left out.", "The cells together hold free molecules, which a real film might lose: 6 CH4."]}, "run_times": ["r²SCAN+rVV10 relaxation, perturbation theory with a field and Allen–Feldman sums in our DFT code (129 atoms): 660 s on 16 vCPUs (AMD EPYC).", "r²SCAN+rVV10 relaxation, perturbation theory and Allen–Feldman sums in our DFT code (129 atoms): 481 s on 16 vCPUs (AMD EPYC)."]}